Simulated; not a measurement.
{"formula": "NdTe2", "space_group": "P4/nmm", "property": "relaxed structure and ground state", "method": {"name": "PBE0", "program": "our DFT code", "in_general": "The crystal is relaxed with density functional theory in our DFT code, a plane-wave PAW code, using PBE0, a hybrid functional with a quarter of exact exchange, with spin. DFT starts from a learned potential's guess (PET-MAD or PET-OMat) where that lies near the starting structure, and from the starting structure too where the guess goes far. A few collinear magnetic orders are tried wherever a moment survives, and the relaxation keeps the starting symmetry unless such an order lowers it. All this is at 0 K, for perfectly ordered crystals, without zero-point energy, spin–orbit coupling, a Hubbard U or long-range dispersion forces. Here r²SCAN relaxes each crystal first and searches its magnetic orders. PBE0 then relaxes it again on a coarser k-mesh, and its energy is corrected to the usual mesh by the change that r²SCAN shows between the two. In HSE06, where we tested it, that leaves an error of about 2 meV per atom in an insulator, and up to 20 in a metal. Where both functionals give a crystal no moments and a gap of over 0.15 eV, and r²SCAN shows that the coarser mesh displaces its structure, that is corrected in the same way.", "caveats": ["Holding 4f in the core can leave false steps in formation energy against La and Lu, which keep it in the valence. We haven't measured them in PBE0. A frozen 4f shell overstates the lanthanides' contraction. In our r²SCAN tests against measured cells, insulators' volumes were typically 2% too large with Pr or Nd and 1 to 2% too small with Dy to Tm, against 0.5% too large with Y, La or Lu.", "Our PAW files hold the 4f electrons of Nd in the core, as those of a trivalent ion, so its 4f moments and levels are left out unless a method treats that shell by name."]}, "notes": ["Nd is calculated as trivalent, with its 4f electrons held in the core, so their moment and levels are left out. Its PAW file is pslibrary's, regenerated by Quantum ESPRESSO 7.5's atomic code with an added f projector that was set by agreement with VASP.", "Holding 4f in the core can leave false steps in formation energy against La and Lu, which keep it in the valence. We haven't measured them in PBE0. A frozen 4f shell overstates the lanthanides' contraction. In our r²SCAN tests against measured cells, insulators' volumes were typically 2% too large with Pr or Nd and 1 to 2% too small with Dy to Tm, against 0.5% too large with Y, La or Lu.", "PBE0 began from r²SCAN's result, and ran on a coarser k-mesh. Its energy is corrected to the usual mesh by the change that r²SCAN shows between the two, which in a metal leaves it uncertain by 5 to 20 meV per atom."], "values": {"volume_Å3_per_atom": 30.57, "density_g_per_cm3": 7.23, "formation_energy_eV_per_atom": -1.48, "band_gap_eV": 0.0, "magnetic_order_without_4f_moments": "none"}, "structure": {"origin_choice": 2, "cell": {"a": 4.481, "c": 9.136}, "sites": [["Nd", "2c", 0.25, 0.25, 0.2717], ["Te", "2a", 0.75, 0.25, 0], ["Te", "2c", 0.25, 0.25, 0.6297]], "relaxed_in": "PBE0", "starting_structure": "a calculated one from the Materials Project", "before_relaxation": {"space_group": "P4/nmm", "origin_choice": 2, "cell": {"a": 4.514, "c": 9.171}, "sites": [["Nd", "2c", 0.25, 0.25, 0.2721], ["Te", "2a", 0.75, 0.25, 0], ["Te", "2c", 0.25, 0.25, 0.6297]]}}, "notes_on_the_results": {"notes": ["Relaxed NdTe₂: space group P4/nmm, 6 atoms in the primitive cell, 30.57 Å³ per atom, 7.23 g/cm³", "Neighbours: Nd has 9 Te (1 at 3.27, 4 at 3.29 and 4 at 3.34 Å). Te1 has 4 Te at 3.17 Å and 4 Nd at 3.34 Å. Te2 has 5 Nd (1 at 3.27 and 4 at 3.29 Å).", "Formation energy: −1.480 eV per atom, from double hcp Nd (space group P6_3/mmc) and trigonal Te (space group P3_121).", "Magnetism: no moments. Nd's 4f moment is left out, since its 4f electrons are held in the core. No lower state with moments came from a search in r²SCAN.", "r²SCAN had relaxed the crystal to 31.13 Å³ per atom.", "Band gap (PBE0): none, so it is a metal."]}, "run_times": {"this_calculation": ["The learned potential PET-OMat, first guess at the structure, which DFT may not use (6 atoms): 10 s on 4 vCPUs (AMD EPYC).", "Our DFT code, r²SCAN single point, 7 runs (6 atoms): from 5 s (192 k-points, light settings) to 9 s (486 k-points) on 4 vCPUs (AMD EPYC), summing to 48 s.", "Our DFT code, r²SCAN relaxation (6 atoms, 196 k-points, 6 steps): 12 s on 4 vCPUs (AMD EPYC).", "Our DFT code, r²SCAN relaxation (6 atoms, 486 k-points, 4 steps): 7 s on 16 vCPUs (Intel Xeon).", "Our DFT code, PBE0 relaxation (6 atoms, 64 k-points, 4 steps): 84 s on 16 vCPUs (AMD EPYC).", "Together these used 29 vCPU-minutes."]}}